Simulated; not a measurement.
{"formula": "Ba2CrO3Cl", "space_group": "P4/nmm", "property": "altermagnetism and spin splitting", "method": {"name": "r²SCAN+U (U = 1 eV on Cr)", "program": "dft", "known_error": "Its classing of a given order agreed with a second analysis for all 137 antiferromagnets in our tests, so it is as sure as the calculated order and structure."}, "notes": ["These values belong to the calculated collinear order, which may well not be the real one, and another order would have others.", "The remaining notes are on the crystal's structure and ground state.", "In our tests on oxides, the gap in r²SCAN with a U missed measured ones by 0.5 eV on average, and was about as often too wide as too narrow.", "r²SCAN+U can choose the wrong magnetic order, or give one to a crystal that really has none."], "caution": "The crystal's structure or ground state is in some doubt; see the notes after the results.", "values": {"is_altermagnet": false, "largest_spin_moment_within_a_sphere_μB": 2.32}, "structure": {"origin_choice": 2, "cell": {"a": 4.063, "c": 15.013}, "sites": [["Ba", "2c", 0.25, 0.25, 0.0956], ["Ba", "2c", 0.25, 0.25, 0.3445], ["Cr", "2c", 0.25, 0.25, 0.7916], ["O", "2c", 0.25, 0.25, 0.9162], ["O", "4f", 0.75, 0.25, 0.2266], ["Cl", "2c", 0.25, 0.25, 0.577]], "relaxed_in": "r²SCAN+U (U = 1 eV on Cr)", "starting_structure": "a calculated one from the Open Quantum Materials Database"}, "ground_state": {"method": "r²SCAN+U", "program": "dft", "energy_above_hull_meV_per_atom": 0, "magnetic_order": "antiferromagnetic", "kind_of_order_is_decided_in_this_method": false}, "notes_on_the_results": {"notes": ["In the calculated order, spins are parallel out to 5.75 Å, and opposed in all of the Cr–Cr pairs at 6.89 Å and in none at 8.13 Å. The real crystal's pattern can be another.", "It isn't an altermagnet, since an inversion takes one spin's atoms to the other's, which makes the two spins' bands the same at every k-point. None of the orders that were searched is one.", "The remaining notes are on the crystal's structure and ground state.", "The magnetic order is undecided, since the lowest states are too close to rank with confidence."]}}